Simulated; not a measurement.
{"formula": "RbH2I3O9", "space_group": "P1", "property": "point defect", "of": {"defect": "O vacancy", "site": ["O", "1a", 0.5509, 0.851, 0.4999]}, "method": {"name": "r²SCAN supercell at one k-point, searched from several starting structures in PBEsol, corrected for its size, and set against HSE06's band edges", "program": "VASP 6.6.1, with our DFT code for the band edges and the permittivity, and pydefect 0.10.1 for the correction", "known_error": "Seven anion vacancies' levels were 0.6 eV from measured ones on average; formation energies were 0.5 eV off for Schottky and Frenkel pairs, nearly all in halides, and a like calculation of neutral oxygen vacancies was 0.8 eV off."}, "notes": ["Charges from +2 to −2 were calculated, in a supercell of 60 atoms whose images lie 10.0 Å apart. There, at one mean-value k-point, away from Γ, VASP relaxed eleven defect structures with PBEsol, and then, with r²SCAN, the best at each charge that the defect held. A relaxation stops, often at its first step in the second functional, once it is predicted to gain under 4 meV more in the first or 8 meV in the second, and that gain is counted. One that runs out of steps may have up to 50 meV left. The size correction (after Kumagai and Oba) uses a static permittivity of 6.9 to 14.0 by axis. Of three sites it is on the one that is lowest at a charge of +2, by 0.36 and 0.53 eV in PBEsol. Its other charges were started only there, and on another site its levels may differ. Of the 18 sites that O has, only three were calculated.", "The band edges are HSE06's, by our DFT code, 4.8 eV apart. Aligned by the mean electrostatic potential, HSE06's valence-band top lies 0.56 eV below r²SCAN's, and its conduction-band bottom 0.33 eV above r²SCAN's, whose gap is 3.95 eV with the supercell's settings. These values leave out spin–orbit coupling, which narrows the ground state's gap by 0.10 eV. Unless it is said below, a deep level stays put while those edges move, so its depth changes by that edge's shift.", "Only the nearest neighbours are listed, so longer bonds may be left out.", "The remaining notes are on the crystal's structure and ground state.", "The gap in r²SCAN is typically 20 to 30% too narrow, by our tests."], "caution": "Some of these results are doubtful; see the notes after them.", "structure": {"cell": {"a": 7.482, "b": 7.591, "c": 8.245, "alpha": 77.96, "beta": 85.04, "gamma": 82.76}, "sites": [["Rb", "1a", 0, 0, 0], ["Rb", "1a", 0.2767, 0.63, 0.3044], ["H", "1a", 0.1271, 0.8703, 0.6398], ["H", "1a", 0.1652, 0.3113, 0.6815], ["H", "1a", 0.5654, 0.2275, 0.4782], ["H", "1a", 0.7156, 0.4057, 0.8189], ["I", "1a", 0.2992, 0.5148, 0.8151], ["I", "1a", 0.4918, 0.1343, 0.2321], ["I", "1a", 0.5409, 0.9434, 0.8007], ["I", "1a", 0.7482, 0.6876, 0.4878], ["I", "1a", 0.7844, 0.5016, 0.0652], ["I", "1a", 0.9771, 0.1483, 0.4664], ["O", "1a", 0.0022, 0.5773, 0.0563], ["O", "1a", 0.0472, 0.355, 0.5002], ["O", "1a", 0.1034, 0.0015, 0.6488], ["O", "1a", 0.1792, 0.6534, 0.6457], ["O", "1a", 0.2297, 0.287, 0.7861], ["O", "1a", 0.2734, 0.0584, 0.2426], ["O", "1a", 0.3763, 0.7886, 0.9009], ["O", "1a", 0.4482, 0.2426, 0.4249], ["O", "1a", 0.4534, 0.3532, 0.0944], ["O", "1a", 0.5212, 0.4798, 0.7162], ["O", "1a", 0.5509, 0.851, 0.4999], ["O", "1a", 0.5955, 0.0179, 0.985], ["O", "1a", 0.6788, 0.6124, 0.308], ["O", "1a", 0.7409, 0.7832, 0.7954], ["O", "1a", 0.7581, 0.1626, 0.5759], ["O", "1a", 0.8251, 0.2812, 0.2043], ["O", "1a", 0.8308, 0.3875, 0.8754], ["O", "1a", 0.9103, 0.8381, 0.3819]], "relaxed_in": "r²SCAN", "starting_structure": "a measured one from the Crystallography Open Database"}, "values": {"stable_charges": null, "transition_levels": null, "formation_energy_with_fermi_level_at_valence_band_top_eV": null, "formation_energy_with_fermi_level_in_mid_gap_eV": null}, "ground_state": {"method": "r²SCAN", "program": "our DFT code", "energy_above_hull_meV_per_atom": 0, "magnetic_order": "none"}, "notes_on_the_results": {"notes": ["The defect's levels aren't settled, since at a charge of −2 the whole cell rearranged. Started from the same rearrangement, the perfect supercell gains nothing that matters in PBEsol, so the rearrangement is the defect's own, and reaches too far for this cell.", "The study goes on without counting those runs of the defect, so none of the numbers below is settled. That leaves no calculated state at a charge of −2, though one there may be stable. It may lie far lower, so any formation energy below may be far too high, and any charge beyond those that were calculated is a guess. As the Fermi level rises through the gap, the defect's charge goes from +2 to 0, then −1. (+2/0) lies 1.72 eV above the valence-band top and 3.12 eV below the conduction-band bottom. It takes more than one electron at once, but there the charge +1 lies 0.05 eV higher, so near that a negative U isn't shown. (0/−1) lies 3.58 eV above the valence-band top and 1.26 eV below the conduction-band bottom.", "At a charge of +2, one I atom nearby moves 1.0 Å away from the site, and then has 3 O at 1.79 to 1.92 Å. At a charge of 0, its nearest I (at first 1.81 Å away) moves about 0.1 Å inwards. At a charge of −1, with one unpaired electron and 72% of the atoms' spin on one I and one O, its nearest I (at first 1.81 Å away) moves about 0.15 Å inwards.", "Formation energy, not settled: 1.42 eV with the Fermi level in mid-gap (−2.03 eV at the valence-band top and 0.15 eV at the conduction-band bottom), with a chemical potential, counted from the element at 0 K, of 0.00 eV for O, in equilibrium with solid H₂O from the Materials Project and solid RbIO₃ from the Materials Project. By these energies the crystal can't form from H₂, I₂ and O₂ at 1000 K and 1 bar (−0.71 eV for H, −1.06 eV for I and −1.10 eV for O), so the growth that needs the least of those gases is taken, whether or not it is the best. Where the energy is below zero, the defect would form until it had moved the Fermi level.", "At a charge of +2 the defect can capture an electron from the conduction-band bottom, which frees 3.07 eV. Its luminescence isn't settled, since its levels aren't, so these numbers are only for information. The atoms then move, by 11.5 amu^½ Å in mass-weighted distance, and give 1.78 eV to phonons, so the emission peaks at 1.29 eV. Of that relaxation, 0.20 eV is the correction for the cell's size, mostly for the ions' polarisation beyond it. The motion and its forces are only those within the cell. By the forces that set off that motion, the phonons' mean energy is 33 meV, and so the Huang–Rhys factor is 54. That makes the band 0.57 eV wide at half its height in the cold, and 0.76 eV at 300 K. The two states' parabolas cross 0.23 eV up, which is the classical barrier to capture without light. Any error in HSE06's gap passes into these energies. This capture is at the level (+2/+1), 1.78 eV above the valence-band top and 3.07 eV below the conduction-band bottom. That isn't among the levels above, since the state at a charge of +1 misses being stable by 0.05 eV where it comes nearest. In that state, with one unpaired electron and 84% of the atoms' spin on one I and two O, its nearest I (at first 1.81 Å away) moves about 0.2 Å outwards.", "At a charge of −2 at least one starting structure didn't settle, or rearranged the whole cell, and is left out.", "These further numbers aren't settled. A state at a charge of −2 isn't counted, since the whole cell rearranged. If it is counted, then by r²SCAN's own states, at +2, +1, 0, −1 and −2, (0/−2) lies 1.59 eV below the conduction-band bottom."]}, "run_times": {"this_property": ["Our DFT code, r²SCAN single point (30 atoms, 3×3×3 k-mesh): 15 s on 16 vCPUs (AMD EPYC).", "Our DFT code, HSE06 single point with band energies (30 atoms, 18 k-points, bands at 4 k-points): 5.5 min on 16 vCPUs (AMD EPYC).", "Our DFT code, r²SCAN single point with band energies (30 atoms, 48 k-points, bands at 4 k-points): 19 s on 16 vCPUs (AMD EPYC).", "Our DFT code, r²SCAN DFPT Γ-point phonons, permittivity and Born charges with their ground state (30 atoms, 3×3×3 k-mesh, further k-points of its own for the field's response): 2.9 min on 16 vCPUs (AMD EPYC).", "pydefect, finite-size charge corrections, 15 runs: 2 to 3 s each on 4 vCPUs (AMD EPYC), summing to 38 s.", "Its runs, timed or not, include those on the perfect crystal, and any on an element, but not those behind its hull of competing phases."]}}